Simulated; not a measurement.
{"formula": "Li13P4N10Cl3", "space_group": "Fm-3m", "property": "band gap under pressure", "method": {"name": "r²SCAN, from cells of slightly less and more volume with the shape and atoms relaxed, at 0 K", "program": "dft", "known_error": "In our tests of r²SCAN on nine mostly stiff crystals without moments, the gap's dE/d ln V was on average 1.0 eV from the measured one and its dE/dP 7 meV per GPa, though a soft crystal's error per GPa can be many times that."}, "notes": ["The remaining notes are on the crystal's structure and ground state.", "The gap in r²SCAN is typically 20 to 30% too narrow, by our tests."], "structure": {"cell": {"a": 13.852}, "sites": [["Li", "24e", 0.144, 0, 0], ["Li", "32f", 0.3718, 0.3718, 0.3718], ["Li", "48h", 0, 0.1821, 0.1821], ["P", "32f", 0.1776, 0.1776, 0.1776], ["N", "32f", 0.1123, 0.1123, 0.1123], ["N", "48g", 0.1133, 0.25, 0.25], ["Cl", "24e", 0.3162, 0, 0]], "relaxed_in": "r²SCAN", "starting_structure": "a measured one from the Crystallography Open Database"}, "values": {"gap_slope_with_pressure_meV_per_GPa": 51.8, "gap_slope_with_log_volume_eV": -3.76, "least_direct_gap_slope_with_log_volume_eV": -4.33, "hydrostatic_bulk_modulus_GPa": 72.6}, "ground_state": {"method": "r²SCAN", "program": "dft", "energy_above_hull_meV_per_atom": 0, "band_gap_eV": 4.22, "magnetic_order": "none"}, "notes_on_the_results": {"notes": ["With 2% less and more volume (steps of 0.02 in ln V), and the shape and atoms relaxed, the pressure changes by +1.52 and −1.38 GPa, which is a bulk modulus of 72.6 GPa.", "The r²SCAN gap changes by +73 meV when squeezed and by −78 meV when stretched, so dE/d ln V is −3.76 eV and dE/dP is 51.8 meV per GPa.", "The least direct gap changes by +84 meV when squeezed and by −89 meV when stretched, so its dE/d ln V is −4.33 eV and its dE/dP is 59.6 meV per GPa."]}, "run_times": {"this_property": ["r²SCAN relaxation in a fixed cell, 3 runs (60 atoms, 4×4×4 k-mesh): from 16 s (1 step) to 54 s (5 steps) on 16 vCPUs, summing to 97 s.", "r²SCAN single point with band energies, 3 runs (60 atoms, 16 k-points, bands at 16 k-points): 14 to 16 s each on 16 vCPUs (AMD EPYC), summing to 44 s.", "Together these used 38 vCPU-minutes."]}}